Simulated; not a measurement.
{"formula": "Np(BH4)4", "space_group": "P4_2/nmc", "property": "electric field gradients and quadrupole couplings", "method": {"name": "r²SCAN+rVV10", "program": "dft", "known_error": "In our tests on 74 crystals, none a known magnet or with a U, 83 quadrupole couplings lay typically 10% from the measured ones, but small ones can be far off, and in four salts with nearly degenerate d orbitals Fe's Mössbauer splittings were mostly 1.6 to 3 times too large."}, "notes": ["The gradients are for atoms at rest. Vzz is the tensor's principal value of largest size. A coupling is the size of eQVzz/h, for the isotope's tabulated quadrupole moment Q (Stone, IAEA, INDC(NDS)-0833, 2021). A site's number counts its element's sites in the structure's order.", "Spin–orbit coupling is left out, which can move the gradients at and beside Np. In our tests it moved some heavy elements' by next to nothing, and Bi's in Bi₂Se₃ by over half.", "The gradients are those of the magnetic state, whose order, uneven filling of the orbitals or slight distortion can give a site a gradient or an asymmetry that the structure's symmetry forbids. Where it makes a site's atoms differ, the largest is given. An NQR line leaves out the hyperfine field of that order, which would split it.", "Our tests had no ²H.", "The remaining notes are on the crystal's structure and ground state.", "A partly filled 5f shell has several states in r²SCAN, and a calculation can end in one that is up to 0.1 eV per atom above the lowest, with another gap and another ranking of the magnetic orders.", "The ground state's moments on neptunium are the spins alone, without the orbital moments that spin–orbit coupling brings. The real moments on neptunium, and their order, may be quite different, or they may vanish.", "r²SCAN puts the filled 5f levels of neptunium too high and the empty ones too low, so the real gap may be much wider than r²SCAN's.", "r²SCAN+rVV10 can choose the wrong magnetic order, or give one to a crystal that really has none."], "caution": "The crystal's structure or ground state is in some doubt; see the notes after the results.", "structure": {"origin_choice": 2, "cell": {"a": 8.391, "c": 5.905}, "sites": [["Np", "2a", 0.75, 0.25, 0.75], ["B", "8g", 0.25, 0.5154, 0.0009], ["H", "8g", 0.25, 0.0171, 0.2077], ["H", "8g", 0.25, 0.0972, 0.8788], ["H", "16h", 0.1059, 0.6326, 0.5242]], "relaxed_in": "r²SCAN+rVV10", "starting_structure": "a measured one from the Crystallography Open Database"}, "values": {"sites": {"Np": {"Vzz_1e21_V_per_m2": null}, "B": {"Vzz_1e21_V_per_m2": -1.58, "asymmetry": 0.06, "Vzz_axis": "towards a neighbouring H", "isotope": "11B", "quadrupole_coupling_size_MHz": 1.55, "highest_NQR_line_MHz": 0.775}, "H1": {"Vzz_1e21_V_per_m2": 1.46, "asymmetry": 0.31, "isotope": "2H", "quadrupole_coupling_size_MHz": 0.101, "highest_NQR_line_MHz": 0.083}, "H2": {"Vzz_1e21_V_per_m2": 2.01, "asymmetry": 0.01, "isotope": "2H", "quadrupole_coupling_size_MHz": 0.139, "highest_NQR_line_MHz": 0.104}, "H3": {"Vzz_1e21_V_per_m2": 1.46, "asymmetry": 0.32, "isotope": "2H", "quadrupole_coupling_size_MHz": 0.101, "highest_NQR_line_MHz": 0.084}}}, "ground_state": {"method": "r²SCAN+rVV10", "program": "dft", "energy_above_hull_meV_per_atom": 51, "magnetic_order": "ferromagnetic", "kind_of_order_is_decided_in_this_method": false}, "notes_on_the_results": {"notes": ["In 10²¹ V/m², Vzz comes out as +17.8 (asymmetry 0.24) at Np. That isn't given as a value, since the f shell may be partly filled, and this calculation can't be relied on for which of its orbitals are filled.", "Among the atoms of B, Vzz lies along 4 different directions.", "By Löwdin's projections, B's p orbital along the axis of Vzz holds 1.05 electrons, and the two across it 0.76 each on average. These counts move charge from anions to cations, so they compare only between sites with like neighbours, and to about 0.03 electron. In our tests such counts followed large changes of a gradient, but not always those of about 10%.", "The remaining notes are on the crystal's structure and ground state.", "Its volume ends 6% smaller than in the measured structure from which it began. The calculation leaves out thermal and zero-point expansion.", "The magnetic order is undecided, since the lowest states are too close to rank with confidence.", "A distortion to a lower symmetry strains the crystal by up to 2.1% and shifts atoms by up to 0.06 Å, which is averaged out in the structure that is given."]}, "run_times": {"this_property": ["r²SCAN+rVV10 single point with electric field gradients (84 atoms, 60 k-points, spin-polarised): 54 s on 16 vCPUs (AMD EPYC).", "r²SCAN+rVV10 single point (84 atoms, 60 k-points, spin-polarised): 70 s on 16 vCPUs (AMD EPYC).", "Together these used 33 vCPU-minutes."]}}